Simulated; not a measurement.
{"formula": "Ba5In", "space_group": "C2/m", "property": "plasma frequency and Fermi velocity", "method": {"name": "r²SCAN", "program": "The DFT code and BoltzTraP2 26.3.1", "known_error": "In our tests on 28 metals, its plasma frequencies missed the measured ones by 13% in the median and were mostly too high, most of all in the magnets Fe and FeSn, at 1.7 and 2.6 times the measured."}, "notes": ["BoltzTraP2 interpolated the bands from 1926 irreducible k-points. The sums over the Fermi surface are at 300 K, without spin–orbit coupling. The plasma frequency is Drude's, unscreened. All electrons are taken to have one mean free path λ, which isn't calculated. Correlations that make electrons heavier are left out.", "These are the figures of the magnetic order that is given, and can change much with that order."], "caution": "The crystal's structure or ground state is in some doubt; see the notes after the results.", "structure": {"cell": {"a": 15.44, "b": 4.479, "c": 10.846, "beta": 113.97}, "sites": [["Ba", "2a", 0, 0, 0], ["Ba", "4i", 0.3412, 0, 0.2283], ["Ba", "4i", 0.371, 0, 0.6268], ["In", "2c", 0, 0, 0.5]], "relaxed_in": "r²SCAN", "starting_structure": "a calculated one from the Alexandria database"}, "values": {"plasma_frequency_eV": 1.56, "rms_fermi_velocity_1e5_m_per_s": 2.4, "resistivity_times_mean_free_path_1e-16_ohm_m2": 52.5, "lowest_plasma_frequency_eV": 1.03, "highest_plasma_frequency_eV": 2.12, "resistivity_times_mean_free_path_along_best_axis_1e-16_ohm_m2": 31.9, "resistivity_times_mean_free_path_along_worst_axis_1e-16_ohm_m2": 106}, "ground_state": {"method": "r²SCAN", "program": "dft", "energy_above_hull_meV_per_atom": 24, "magnetic_order": "antiferromagnetic", "kind_of_order_is_decided_in_this_method": false}, "notes_on_the_results": {"notes": ["The plasma frequency is 2.12 eV along b, 1.34 at 5° from the normal to the bc plane and 1.03 at 5° from c, with a root mean square of 1.56. On their own k-mesh, these sums have 0.92 states per eV and atom at the Fermi level.", "The resistivity times λ is 31.9 × 10⁻¹⁶ Ω m² along b, 61.0 normal to the bc plane and 106 along c, with a harmonic mean of 52.5.", "The remaining notes are on the crystal's structure and ground state.", "The magnetic order is undecided, since the lowest states are too close to rank with confidence. DFT often gives a metal weak moments that the real one lacks, so this one's may not be real."]}, "run_times": {"this_property": ["r²SCAN single point with band energies, 10 runs (12 atoms, 144 k-points, spin-polarised): from 49 s (bands at 40 k-points) to 3.3 min (bands at 963 k-points) on 16 vCPUs (AMD EPYC), summing to 20 min.", "BoltzTraP2, band interpolation and Boltzmann transport, 5 runs (12 atoms, 18 bands): from 2 s (112 irreducible k-points) to 22 s (1,926 irreducible k-points) on 4 vCPUs (AMD EPYC), summing to 35 s.", "Together these used 5.3 vCPU-hours."]}}